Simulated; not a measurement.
{"formula": "LaNb(PO4)2(SO4)", "space_group": "Cc", "property": "Bader charges", "method": {"name": "r²SCAN, with Bader's analysis of the density", "program": "our DFT code", "known_error": "In our tests on over 100 crystals, our DFT code's and VASP's mean charges of an element differed by 0.01 e in the median, and by about 0.3 e at most, in perchlorates, where our DFT code's match a calculation with all the electrons."}, "notes": ["Sites are numbered by element in the order of the structure's list, and are given only where an element's atoms differ by 0.05 e or more.", "A Bader charge is not an oxidation state: in a salt it's usually smaller, and in an alloy it also counts how the atoms share the space.", "Our own script averages the atoms' charges, and gives any maximum of the density on a bond between two like atoms of a non-metal or metalloid to those atoms.", "The remaining notes are on the crystal's structure and ground state.", "The gap in r²SCAN is typically 20 to 30% too narrow, by our tests."], "caution": "The crystal's structure or ground state is in some doubt; see the notes after the results.", "structure": {"cell": {"a": 15.672, "b": 9.022, "c": 9.307, "beta": 124.98}, "sites": [["La", "4a", -0.006, 0.2481, -0.0089], ["Nb", "4a", 0.2193, 0.2609, 0.6654], ["P", "4a", 0.1425, 0.4775, 0.8586], ["P", "4a", 0.4691, 0.345, 0.855], ["S", "4a", 0.2398, 0.0687, 0.3648], ["O", "4a", 0.0633, 0.4369, 0.2004], ["O", "4a", 0.0672, 0.2406, 0.5092], ["O", "4a", 0.1005, 0.3615, 0.9171], ["O", "4a", 0.1699, 0.1606, 0.2137], ["O", "4a", 0.216, 0.4124, 0.5152], ["O", "4a", 0.2172, 0.3983, 0.8187], ["O", "4a", 0.217, 0.092, 0.8142], ["O", "4a", 0.2229, 0.0914, 0.506], ["O", "4a", 0.3478, 0.097, 0.431], ["O", "4a", 0.3704, 0.2532, 0.8091], ["O", "4a", 0.4635, 0.5039, 0.4166], ["O", "4a", 0.4717, 0.3477, 0.6971]], "relaxed_in": "r²SCAN", "starting_structure": "a calculated one from the Materials Project"}, "values": {"mean_charges_e": {"La": 2.36, "Nb": 2.98, "P": 3.89, "S": 4.14, "O": -1.44}, "charges_of_unlike_sites_e": {"O1": -1.52, "O2": -1.41, "O3": -1.53, "O4": -1.42, "O5": -1.39, "O6": -1.36, "O7": -1.37, "O8": -1.39, "O9": -1.42, "O10": -1.39, "O11": -1.53, "O12": -1.52}, "mean_basin_volumes_Å3": {"La": 20.2, "Nb": 9.2, "P": 2.8, "S": 3.4, "O": 16.9}}, "ground_state": {"method": "r²SCAN", "program": "our DFT code", "energy_above_hull_meV_per_atom": 62, "magnetic_order": "none"}, "notes_on_the_results": {"notes": ["The basins leave out 11% of the cell, where the density is under 0.001 electrons per bohr³.", "The remaining notes are on the crystal's structure and ground state.", "The crystal's relaxation moved far from the starting structure."]}, "run_times": {"this_property": ["Our DFT code, r²SCAN single point with Bader charges (34 atoms, 4×4×4 k-mesh): 36 s on 16 vCPUs (AMD EPYC)."]}}